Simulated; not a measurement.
{"step": "Ni(Me-amd)2* → Ni(Me-amd)* + Me-amd*", "covered_by": "I*, 6 in the cell, or 3.9 a nm²", "abbreviations": {"Me-amd": "N,N'-dimethylacetamidinate, C4H9N2"}, "face": "NiSi(111)", "about": "Part of a network of reactions for the thermal atomic layer deposition of NiSi on itself. The slab was cut from the crystal at rev-vdW-DF2's lattice (a = 5.156, b = 3.364, c = 5.600 Å), and is 8.2 Å thick, with its lowest 57% of atoms held and Ni and Si outermost. In rev-vdW-DF2 it had the lowest surface energy, by only 1 to 3%, of 39 endings of 9 low-index faces that aren't polar, each in its smallest cell, at chemical potentials midway between those of the film's equilibria with its two neighbouring solids. In rev-vdW-DF2's tests of this slab with Cl, CO and an adatom, a finer k-mesh than the energies' moved an energy of adsorption by up to 0.01 eV (0.8%), a wider cell (where the site was the same) by 0.009 eV (0.7%), and more held layers by 0.03 eV (2.3%), where the percentages are of those energies' mean size.", "method": "Plane-wave PAW DFT in our DFT code. rev-vdW-DF2 made the structures and vibrations, from starts that learned potentials proposed, and r²SCAN+rVV10, optB88-vdW and RPBE are single points on those structures. optB88-vdW is close kin to rev-vdW-DF2, so their agreement shows little. RPBE has no dispersion, so it binds large fragments too weakly, to the slab and to each other. A star marks what is adsorbed. Energies are electronic, with no zero-point energy unless they say so. PET-MAD ran with D3 dispersion. The slab is Ni56Si64, with its lowest 68 atoms held, in a cell of 1.54 nm² by 27.5 Å, with a dipole correction. Its k-mesh is 2×2 shifted for structures and 3×3 shifted for energies, which are extrapolated from a Gaussian smearing of 0.2 eV. Each energy had a search for lower electronic states. rev-vdW-DF2's also tested for a magnet, and the other methods have spin only where it found one. In a bond or a structure the slab's atoms are marked (s) and the layer's (l), and z is from the slab's highest atom under the layer alone. Atoms count as bonded within 1.22 times the sum of their covalent radii plus 0.1 Å, and hollows of different stacking aren't told apart. Wavenumbers are with the slab held still, so by the reduced mass the stretch of a bond to one of its atoms is too low, by up to about half where that atom is much the lighter. The layer is held still too, so the stretch of a heavy atom's bond to one of its light atoms can be several times too low. The layer's copies are spectators, and whatever the equation names is added to them. Every structure has that same count, which stay whole on the slab but are arranged anew, and its energy is taken against the layer alone, as its own search arranged it, which needn't be the lowest way. What is added can squeeze the spectators into the rest of a small cell, which can cost more than on a wide face at this coverage. Only a metal atom that is added, bare or in a complex, may bond to spectators, and not if one of its ligands is their like. Any other bond to one counts as another species, and so as another step. Whether such a layer would form, or last at a process's temperature, isn't tested here. Each reactant and product is at its lowest found, in a cell of its own with the whole layer. But Ni(Me-amd)2* was sought by landing the free molecule, so a lower form may lie behind a barrier. A path may pass through such a form, and the values still count from the given one.", "the_layer_alone_in_rev-vdW-DF2": {"copies_by_their_bonds": {"I to 1 Si": 4, "I to 1 Ni and 1 Si": 2}}, "search": "The learned potential PET-MAD began 32 scans, tried tops in 64 further arrangements of the spectators, and refined the lowest. DFT tried 3 of its lowest paths, and a lower one may exist. Moves between sites, of the spectators too, are taken to be faster than the step.", "known_errors": ["Against 15 barriers of small molecules on Ru, Rh, Ir and NiAl, derived from measurements (three are those of functionals that match molecular beams, one of them RPBE), the mean absolute error was 0.41 eV (46% of the mean size) in rev-vdW-DF2, 0.50 (55%) in r²SCAN+rVV10, 0.35 (39%) in optB88-vdW and 0.16 (18%) in RPBE. On average rev-vdW-DF2 put the 7 from the gas 0.56 eV (77%) too low, the 5 splittings on the surface 0.29 eV (31%) too low and the 3 recombinations 0.28 eV (22%) too high. In rev-vdW-DF2, 29 differences between them of over 0.2 eV (0.87 on average) were 58% off, and 86% had the right sign. So rev-vdW-DF2 missed our pass mark (0.2 eV and 25%, with differences under 50% off and 85% right in sign). RPBE met it. Trends between faces are barely tested. No measured case had a halogen, a precursor or a large ligand, or was on Mo or a silicide.", "In all 26 whole reactions that were checked against tabulated enthalpies (of metal halides, carbonyls and RuO₄), all four methods put the way from the gaseous precursor to the film too far uphill, by a mean 1.6 to 1.9 eV a molecule (47% to 57% of the mean size). Their spread doesn't show this error, and how it's shared among the steps is unknown.", "That check is of clean faces. Among spectators only two values were checked, water's binding among O on Ru and CO's barrier to burning among O on Rh (with 0.44 of a layer, against the measured 0.5), and the mean absolute error was 0.18 eV (20% of the mean size) in rev-vdW-DF2, 0.33 (37%) in r²SCAN+rVV10, 0.18 (21%) in optB88-vdW and 0.27 (30%) in RPBE. These are too few for a pass.", "A lower arrangement may exist. A fragment that is no step's reactant has seldom had such a start.", "Of 161 random states and tops on covered faces, a search twice as long from another seed found one lower by over 0.1 eV for 29 (18%), by 1.12 eV at most, and only a higher one for 25. It found one for 1 of the 2 that had none.", "In 14 random cases with no spin in the narrower cells, VASP's r²SCAN+rVV10 gave the saddles' heights over their two ends within 0.008 eV of this program's on average (1.0% of their mean size), and 0.04 eV at worst."], "outcome": "On the lowest proposed path DFT found no saddle, and its start relaxed straight to the products. The top is no stationary point: DFT relaxed it with its reacting coordinates held where PET-MAD's path was highest, and with springs on any other bond within the adsorbate that was about to part.", "entrance": "PET-MAD pressed the molecule through the layer onto the slab and lifted it off in several ways, and DFT relaxed only the highest point of the lowest one or two, with the height of its centre held and springs that keep its bonds from stretching far, which can raise it. A point whose layer then moved by over 0.8 Å is passed over, so the easiest way in may be lower. It lay 3.0 Å from the slab, and at -0.60 eV against the free molecule in rev-vdW-DF2. So no clear barrier over the gas was seen, but the potential may hide one further in. The layer moved by up to 0.6 Å in that relaxation, so a point further in may lie higher.", "in_rev-vdW-DF2": {"apart": {"Ni(Me-amd)2*": "Ni to 2 Ni and 3 Si; N to 1 Ni; N to 1 Si (×2)"}, "along_the_path": {"top": {"eV_against_the_top_on_the_structures_mesh": 0.0, "parting_Ni1–N12_Å": 2.22, "bonded": "Ni to 1 Ni and 3 Si; N to 1 Si (×3)"}, "after": {"eV_against_the_top_on_the_structures_mesh": -0.8, "parting_Ni1–N12_Å": 3.49, "bonded": "Ni to 1 Ni and 3 Si; N to 1 Si (×3)"}}, "at_the_top": {"bonds_to_the_slab_Å": {"Ni1–Si(s)": [2.14, 2.3, 2.78], "Ni1–Ni(s)": [2.59], "N6–Si(s)": [1.9], "N12–Si(s)": [1.87], "N21–Si(s)": [1.8]}, "own_bonds_Å": {"C2–N6": 1.48, "N6–C7": 1.33, "C7–C8": 1.5, "Ni1–N12": 2.22, "C7–N12": 1.38, "N12–C13": 1.49, "C17–N21": 1.48, "N21–C22": 1.38, "C22–C23": 1.51, "Ni1–N27": 1.97, "C22–N27": 1.32, "N27–C28": 1.47}, "bader_charge_e": -1.61, "bader_charges_e": {"Ni1": -0.01, "C2": 0.29, "N6": -1.37, "C7": 0.96, "C8": 0.03, "N12": -1.36, "C13": 0.26, "C17": 0.29, "N21": -1.4, "C22": 1.0, "C23": 0.01, "N27": -1.11, "C28": 0.3}, "work_function_eV": {"the_layer_alone": 4.93, "with_it": 4.03}, "wavenumbers_cm-1": "55 60 102 110 113 116 131 138 145 174 199 207 211 229 248 252 256 267 278 289 297 318 321 335 374 385 389 464 479 509 511 540 553 622 647 805 827 934 967 992 998 1011 1017 1067 1076 1079 1091 1093 1099 1102 1108 1139 1146 1296 1298 1345 1349 1372 1374 1392 1395 1406 1409 1417 1419 1426 1430 1434 1435 1441 1456 1464 1472 1477 1515 2910 2927 2929 2930 2944 2960 2984 2998 2999 3000 3014 3027 3034 3038 3045 3052 3084 3102", "to_the_nearest_spectators_Å": ["H19–I(l) 2.73", "H20–I(l) 2.76", "H30–I(l) 3.00"], "structure_Å": "Ni1 0.00 0.00 0.86; C2 -4.12 -1.06 2.56; H3 -4.49 -1.99 3.01; H4 -3.94 -0.30 3.34; H5 -4.89 -0.66 1.89; N6 -2.90 -1.31 1.77; C7 -1.81 -1.70 2.42; C8 -1.85 -1.74 3.92; H9 -1.85 -0.70 4.31; H10 -1.02 -2.28 4.36; H11 -2.78 -2.21 4.27; N12 -0.62 -1.94 1.76; C13 0.50 -2.50 2.56; H14 0.25 -3.52 2.89; H15 1.39 -2.56 1.91; H16 0.75 -1.87 3.42; C17 -2.40 4.25 2.39; H18 -2.89 4.80 1.57; H19 -1.75 4.97 2.90; H20 -3.19 3.90 3.06; N21 -1.63 3.13 1.81; C22 -0.87 2.37 2.67; C23 -0.82 2.88 4.10; H24 -0.44 2.13 4.79; H25 -0.17 3.77 4.16; H26 -1.82 3.18 4.44; N27 -0.21 1.28 2.34; C28 0.76 0.78 3.33; H29 1.47 0.11 2.82; H30 1.37 1.58 3.77; H31 0.28 0.21 4.14; Ni(s) 0.06 -1.01 -1.53; Si(s) -0.68 1.14 -0.81; Si(s) 1.92 -0.54 -0.28; Si(s) -0.55 -2.59 0.01; Si(s) -3.23 -1.02 -0.08; Si(s) -1.67 3.17 0.00; I(l) 0.44 6.44 2.22; I(l) -5.57 2.69 2.33; I(l) 3.13 3.34 2.09"}}, "notes": ["Where a top lies below the reactants or the products, the barrier is only the rise to the higher of those."], "doubts": ["Some of these results are doubtful; see the notes after them."], "notes_on_the_results": {"doubts": ["Ni(Me-amd)2*, with the layer, moves an atom of the slab by about 0.93 Å, so it doesn't simply lie on the face as that was cut.", "In rev-vdW-DF2 2 of 4 starts of Ni(Me-amd)2* didn't stay as they were. The lowest of those became Ni(Me-amd)* + Me-amd*, 1.10 eV below the given state, which may be short-lived.", "On PET-MAD 8 of 56 starts of Ni(Me-amd)2* broke up, so it may split where it reaches the slab, as most of those starts put it in a ready hole in the layer. Its state is only the lowest that stayed whole.", "Another path has a saddle in rev-vdW-DF2, at +0.26 eV from this top."]}, "run_times": ["a search for a fragment's layers with the learned potential PET-MAD (136 atoms): 3,030 s on 16 vCPUs (AMD EPYC).", "anneals by molecular dynamics, and relaxations with a learned potential, and not DFT (126 atoms): 107 s on one shared H100.", "relaxations with a learned potential, and not DFT (126 atoms): 1 s on one shared H100.", "rev-vdW-DF2 relaxation of a slab in our DFT code, 4 runs (126 atoms): 106 to 313 s each on 16 vCPUs (AMD EPYC, Intel Xeon).", "rev-vdW-DF2 single point on a slab in our DFT code, with a search for lower electronic states, 4 runs (126 to 157 atoms): 160 to 1,051 s each on 16 vCPUs (AMD EPYC, Intel Xeon).", "a search for a fragment's poses with the learned potential PET-MAD (151 atoms): 2,340 s on 16 vCPUs (Intel Xeon).", "a search for a step's saddles with the learned potential PET-MAD, 2 runs (151 to 157 atoms): 2,144 to 2,263 s each on 16 vCPUs (AMD EPYC).", "a search for a fragment's poses among spectators with the learned potential PET-MAD (157 atoms): 2,631 s on 16 vCPUs (AMD EPYC).", "rev-vdW-DF2 search for a saddle and its ends in our DFT code, with the learned potential PET-MAD choosing the steps (157 atoms): 2,298 s on 16 vCPUs (AMD EPYC).", "r²SCAN+rVV10 single point on a slab in our DFT code, with a search for lower electronic states, 2 runs (126 to 157 atoms): 626 to 1,019 s each on 16 vCPUs (Intel Xeon).", "optB88-vdW single point on a slab in our DFT code, with a search for lower electronic states, 2 runs (126 to 157 atoms): 102 to 107 s each on 16 vCPUs (AMD EPYC).", "RPBE single point on a slab in our DFT code, with a search for lower electronic states, 2 runs (126 to 157 atoms): 87 to 102 s each on 16 vCPUs (Intel Xeon).", "rev-vdW-DF2 force constants of an adsorbate by finite differences in our DFT code, 6 runs (157 atoms): 1,010 to 2,456 s each on 16 vCPUs (AMD EPYC, Intel Xeon)."]}